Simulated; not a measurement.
{"formula": "Mg2ZnMoN4", "space_group": "I-42m", "property": "effective masses", "method": {"name": "r²SCAN without spin–orbit coupling or phonons, as the bare bands' conductivity masses, averaged over each edge's carriers at 300 K", "program": "The DFT code and BoltzTraP2 26.3.1", "known_error": "In our tests against HSE06 with spin–orbit coupling, r²SCAN's mean masses were 8% off for the electrons of 12 semiconductors and 13% off for the holes of nine, which were mostly too light."}, "notes": ["A carrier's mass is the harmonic mean over directions.", "The distance to the next band is the least at one k-point, among the states within 0.1 eV of the edge.", "Coordinates of k are in the reciprocal axes of the conventional cell.", "The remaining notes are on the crystal's structure and ground state.", "The gap in r²SCAN is typically 20 to 30% too narrow, by our tests."], "structure": {"cell": {"a": 4.641, "c": 9.326}, "sites": [["Mg", "4d", 0, 0.5, 0.25], ["Zn", "2a", 0, 0, 0], ["Mo", "2b", 0, 0, 0.5], ["N", "8i", 0.2316, 0.2316, 0.3846]], "relaxed_in": "r²SCAN", "starting_structure": "a calculated one from the Alexandria database"}, "values": {"electron_mass_mₑ": 0.56, "electron_masses_by_direction_mₑ": {"in the ab plane": 0.4, "along c": 2.7}, "electron_density_of_states_mass_mₑ": 0.75, "effective_density_of_conduction_states_at_300_K_per_cm3": 1.6e+19, "conduction_bottom_at": "zone-boundary point k = (0, 0, 1)", "distance_to_the_next_conduction_band_eV": 1.16, "hole_mass_mₑ": 1.3, "hole_masses_by_direction_mₑ": {"in the ab plane": 1.2, "along c": 1.8}, "hole_density_of_states_mass_mₑ": 3.4, "effective_density_of_valence_states_at_300_K_per_cm3": 1.5e+20, "valence_top_at": "near k = (0.43, 0, 0)", "distance_to_the_next_valence_band_eV": 0.15}, "ground_state": {"method": "r²SCAN", "program": "dft", "energy_above_hull_meV_per_atom": 34, "magnetic_order": "none"}, "run_times": {"this_property": ["r²SCAN single point with band energies, 5 runs (8 atoms, 5×5×5 k-mesh): from 7 s (bands at 35 k-points) to 15 s (bands at 247 k-points) on 4 vCPUs (AMD EPYC), summing to 51 s.", "r²SCAN single point with band energies, 2 runs (8 atoms, 5×5×5 k-mesh, bands at 320 k-points): 6 to 10 s each on 16 vCPUs (AMD EPYC).", "BoltzTraP2, band interpolation and Boltzmann transport (8 atoms, 4 bands, 583 irreducible k-points): 36 s on 4 vCPUs (AMD EPYC).", "Together these used 10 vCPU-minutes."]}}